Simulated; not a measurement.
{"formula": "Cu2SiS3", "space_group": "Cc", "property": "Seebeck coefficient against doping and temperature", "of": {"carriers": "electrons"}, "method": {"name": "Boltzmann equation at a constant relaxation time, on r²SCAN's bands with spin–orbit coupling", "program": "The DFT code and BoltzTraP2 26.3.1", "known_error": "In our tests on 18 doped crystals with gaps under 1 eV in r²SCAN, it missed 76 measured coefficients by 24 μV/K in the median, and nine in ten by under 100."}, "notes": ["BoltzTraP2 interpolated the bands from 473 k-points that symmetry leaves distinct, and misses further points near the edges by about 1 meV.", "Each mass is that of one parabolic band with as many electrons and the same conductivity or Seebeck coefficient. Those are of the electrons alone, and count the undoped crystal's own among them.", "While one sign of carrier conducts, the coefficient depends on how the relaxation time changes with energy, and not on its length. The second set of values has scattering in proportion to the density of states, which in doped crystals missed measurements by more, nearly always falling short, and sometimes had the wrong sign.", "The highest power factor is sought among the dopings of 10¹⁷ to 10²¹ per cm³ that give the coefficient the carriers' own sign, and leave the Fermi level within 0.5 eV of the gap.", "Doping only moves the Fermi level in the static crystal's bands, which is crude at 10²¹ per cm³. Phonon drag and polarons are left out, and whether the crystal can be so doped or so heated isn't calculated.", "The remaining notes are on the crystal's structure and ground state.", "A crystal with this formula and space group has been made, but this one began from another, predicted structure, and needn't have the same arrangement of atoms.", "r²SCAN puts Cu's and Ag's filled d levels too high, so such a compound's gap is typically 0.6 to 1.1 eV too narrow, and can close."], "caution": "Some of these results are doubtful; see the notes after them.", "structure": {"cell": {"a": 10.975, "b": 6.319, "c": 7.01, "beta": 120.54}, "sites": [["Cu", "4a", 0, 0.0807, 0], ["Cu", "4a", 0.1671, 0.4139, 0.5263], ["Si", "4a", 0.3163, 0.0831, 0.9914], ["S", "4a", 0.1274, 0.0865, 0.3744], ["S", "4a", 0.2924, 0.4044, 0.9005], ["S", "4a", 0.4456, 0.0746, 0.3682]], "relaxed_in": "r²SCAN", "starting_structure": "a calculated one from the Alexandria database"}, "values": {"net_doping_per_cm3": [1e+18, 1e+19, 1e+20, 1e+21], "seebeck_coefficient_microvolt_per_K": {"300 K": [-559, -363, -182, -55], "600 K": [-659, -461, -268, -96], "900 K": [-532, -505, -312, -126]}, "seebeck_coefficient_with_scattering_by_density_of_states_microvolt_per_K": {"300 K": [-485, -290, -119, -40], "600 K": [-595, -398, -210, -78], "900 K": [-488, -461, -272, -116]}, "seebeck_coefficient_by_axis_microvolt_per_K": {"best conducting": {"300 K": [-565, -369, -188, -60], "600 K": [-668, -470, -277, -105], "900 K": [-600, -516, -322, -135]}, "second": {"300 K": [-551, -354, -172, -29], "600 K": [-633, -436, -240, -55], "900 K": [-431, -465, -272, -73]}, "third": {"300 K": [-529, -333, -148, -30], "600 K": [-613, -416, -222, -48], "900 K": [-16, -439, -259, -68]}}, "conductivity_over_relaxation_time_1e18_per_ohm_m_s": {"300 K": [0.038, 0.38, 3.7, 30], "600 K": [0.034, 0.34, 3.3, 28], "900 K": [0.044, 0.31, 3.0, 27]}, "conductivity_over_relaxation_time_by_axis_1e18_per_ohm_m_s": {"best conducting": {"300 K": [0.083, 0.83, 8.2, 74], "600 K": [0.078, 0.78, 7.7, 72], "900 K": [0.1, 0.74, 7.4, 69]}, "second": {"300 K": [0.021, 0.21, 2.0, 12], "600 K": [0.017, 0.17, 1.6, 10], "900 K": [0.019, 0.13, 1.2, 8.6]}, "third": {"300 K": [0.0095, 0.094, 0.82, 3.8], "600 K": [0.0062, 0.062, 0.57, 3.2], "900 K": [0.0099, 0.045, 0.42, 2.6]}}, "undoped_seebeck_coefficient_microvolt_per_K": {"600 K": -271, "900 K": -241}, "undoped_seebeck_coefficient_with_scattering_by_density_of_states_microvolt_per_K": {"600 K": -100, "900 K": -216}, "undoped_seebeck_coefficient_by_axis_microvolt_per_K": {"best conducting": {"600 K": -431, "900 K": -412}, "second": {"600 K": -257, "900 K": -64}, "third": {"600 K": 487, "900 K": 427}}, "undoped_conductivity_over_relaxation_time_1e18_per_ohm_m_s": {"600 K": 0.00062, "900 K": 0.028}, "undoped_conductivity_over_relaxation_time_by_axis_1e18_per_ohm_m_s": {"best conducting": {"600 K": 0.0013, "900 K": 0.059}, "second": {"600 K": 0.0003, "900 K": 0.014}, "third": {"600 K": 0.00027, "900 K": 0.011}}, "undoped_carriers_of_each_sign_per_cm3": {"600 K": 1.1e+16, "900 K": 6.1e+17}, "fermi_level_above_the_conduction_band_bottom_eV": {"300 K": [-0.1, -0.04, 0.04, 0.18], "600 K": [-0.26, -0.14, -0.02, 0.17], "900 K": [-0.43, -0.27, -0.08, 0.15]}, "conductivity_mass_in_electron_masses": {"300 K": [0.74, 0.74, 0.77, 0.94], "600 K": [0.84, 0.84, 0.86, 0.99], "900 K": [0.92, 0.92, 0.94, 1.0]}, "seebeck_mass_in_electron_masses": {"300 K": [1.7, 1.7, 1.8, 1.9], "600 K": [1.8, 1.8, 1.8, 1.7], "900 K": [1.7, 1.7, 1.7, 1.6]}, "highest_power_factor_over_relaxation_time_1e10_W_per_m_K2_s": {"300 K": 14, "600 K": 32, "900 K": 46}, "doping_at_that_power_factor_per_cm3": {"300 K": 3e+20, "600 K": 4e+20, "900 K": 6e+20}, "seebeck_coefficient_at_that_power_factor_microvolt_per_K": {"300 K": -120, "600 K": -155, "900 K": -170}, "gap_of_these_bands_eV": 0.98}, "ground_state": {"method": "r²SCAN", "program": "dft", "energy_above_hull_meV_per_atom": 22, "magnetic_order": "none"}, "notes_on_the_results": {"notes": ["The undoped crystal's own electrons and holes change the coefficient by 10 μV/K or more up to 10¹⁸ per cm³ at 900 K, and the second set's often at heavier doping and lower temperature too. Those values hang on the gap, and on giving electrons and holes the same relaxation time. r²SCAN usually makes a gap too narrow. HSE06 gives these bands a gap of 1.75 eV.", "The bands have a gap of 0.98 eV, against a gap of 0.98 eV without spin–orbit coupling.", "Within 0.3 eV of their bottom, the conduction bands have minima at a point near k = (0, 0.57, 0) (2 valleys) and at Γ (one valley, 0.09 eV higher). Here k is in the reciprocal axes of the conventional cell. Valleys with a barrier of under 15 meV between them count as one.", "The undoped values hang on the gap, and the coefficient above all on the assumption that electrons and holes have the same relaxation time. At 600 K they hold only for a perfect crystal, since a real one's defects can outnumber so few carriers. At 300 K the gap is too wide for the sums to give them.", "The values without an axis are for grains of all orientations side by side. In so low a symmetry the axes are the conductivity's principal ones, which are found anew at each doping and temperature. It can conduct under 5% as well along the third as it does at best, so the coefficient there is of little use, and a few carriers of the other sign can set it.", "The remaining notes are on the crystal's structure and ground state.", "Another structure of this formula, one from the Materials Project in space group Cc too but with its atoms arranged differently, lies 16 meV per atom below the crystal."]}, "run_times": {"this_property": ["r²SCAN+SOC single point with band energies, 3 runs (12 atoms, 100 k-points): from 18 s (bands at 58 k-points) to 83 s (bands at 193 k-points) on 16 vCPUs, summing to 2.5 min.", "BoltzTraP2, band interpolation and Boltzmann transport (12 atoms, 16 bands, 473 irreducible k-points): 13 s on 4 vCPUs (AMD EPYC).", "BoltzTraP2, band interpolation and search for valleys (12 atoms, 16 bands, 473 irreducible k-points): 7 s on 4 vCPUs (AMD EPYC).", "Together these used 42 vCPU-minutes."]}}